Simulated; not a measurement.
{"formula": "GaAlSb2", "space_group": "I-42d", "property": "point defect", "of": {"defect": "Mg on Ga's site"}, "method": {"name": "DD-RSH-CAM supercell at one k-point, with the atoms held where r²SCAN+rVV10 left them after a search in PBEsol, and corrected for its size", "program": "VASP 6.6.1, with our DFT code for the band gap and the permittivities, and pydefect 0.10.1 for the correction", "known_error": "Four deep acceptors' levels were 0.4 to 1.2 eV deeper than measured."}, "notes": ["Charges from +1 to −1 were calculated, in a supercell of 48 atoms whose images lie 11.5 Å apart. There, at one mean-value k-point, away from Γ, VASP relaxed six defect structures with PBEsol, and then, with r²SCAN+rVV10, the best at each charge that the defect held. A relaxation stops, often at its first step in the second functional, once it is predicted to gain under 4 meV more in the first or 8 meV in the second, and that gain is counted. One that runs out of steps may have up to 50 meV left. The size correction (after Kumagai and Oba) uses a static permittivity of 13.4 to 13.5 by axis.", "Only the nearest neighbours are listed, so longer bonds may be left out.", "A shallow level's depth isn't the hybrid's own, since the model takes its mass and permittivity from the study in r²SCAN.", "The remaining notes are on the crystal's structure and ground state.", "Without spin–orbit coupling, a narrow gap in r²SCAN+rVV10 of a compound of Sb, Te, Hg or Tl can be too wide as well as too narrow.", "With spin–orbit coupling a gap in r²SCAN+rVV10 is usually too narrow, so it needn't be nearer the real one than the gap without."], "caution": "Some of these results are doubtful; see the notes after them.", "structure": {"cell": {"a": 6.141, "c": 12.228}, "sites": [["Ga", "4a", 0, 0, 0], ["Al", "4b", 0, 0, 0.5], ["Sb", "8d", 0.2476, 0.25, 0.125]], "relaxed_in": "r²SCAN+rVV10", "starting_structure": "a calculated one from the Alexandria database"}, "values": {"host_band_gap_eV": 1.46, "stable_charges": [0, -1], "transition_levels": [{"charges": "0/-1", "above_valence_band_eV": 0.02, "below_conduction_band_eV": 1.44, "kind": "shallow acceptor"}]}, "ground_state": {"method": "r²SCAN+rVV10", "program": "our DFT code", "energy_above_hull_meV_per_atom": 3, "magnetic_order": "none"}, "notes_on_the_results": {"notes": ["VASP then ran DD-RSH-CAM on two of the defect's structures and on the perfect cell, with the atoms held. Those are the states that were stable in r²SCAN or might become so, and the hybrid hasn't tested any other charge. The valence-band top is the perfect cell's highest level, moved by r²SCAN's step from its k-point to the true top, and the gap of 1.5 eV is DD-RSH-CAM's by our DFT code. These values leave out spin–orbit coupling, which narrows the ground state's gap by 0.21 eV. DD-RSH-CAM's share of exact exchange falls from 100% at short range to 8% at long range, which is the inverse of the crystal's electronic permittivity, and is half way between at 0.4 Å.", "As the Fermi level rises through the gap, the defect's charge goes from 0 to −1. (0/−1) is shallow: no deeper state of its hole was found, and a hydrogen-like model with a calculated band mass of 0.32 free-electron masses binds it by roughly 0.024 eV. No positive state was found to be stable in the gap.", "Counting from the valence-band top, the study from r²SCAN+rVV10's energies, in HSE06's gap of 1.4 eV, has (0/−1) shallow, about 0.024 eV from the valence-band top by a hydrogen-like model.", "At a charge of −1, it has 4 Sb at 2.73 Å, where Ga had 4 Sb at 2.65 Å.", "In DD-RSH-CAM some of the charge is in a band at a charge of 0, so that state is left out.", "These further numbers aren't settled. A state at a charge of 0 isn't counted, since some of the charge is in a band. If it is counted, then by DD-RSH-CAM's own states, at 0 and −1, (0/−1) lies 0.14 eV above the valence-band top. The energy of so spread a hole depends on the cell. At its one k-point, the perfect crystal's highest filled level lies 0.20 eV below the valence-band top, and the hole gains up to 0.14 eV by exchange with itself."]}, "run_times": {"this_property": ["Our DFT code, r²SCAN DFPT permittivity and Born charges with their ground state (8 atoms, 5×5×5 k-mesh, 9×9×9 k-mesh for the density and further k-points of its own for the field's response): 66 s on 16 vCPUs (AMD EPYC).", "Our DFT code, RPA@r²SCAN dielectric matrix at one q-point with its ground state (8 atoms, 4 k-points, 962 empty bands, 150 eV screening cutoff): 23 s on 16 vCPUs (AMD EPYC).", "Our DFT code, DD-RSH-CAM single point (8 atoms, 75 k-points): 44 s on 16 vCPUs (AMD EPYC).", "Our DFT code, DD-RSH-CAM's screened stand-in single point with band energies (8 atoms, 75 k-points, bands at 5 k-points): 2.0 min on 16 vCPUs (AMD EPYC).", "Our DFT code, r²SCAN single point, 2 runs (8 atoms): 7 s (36 k-points) and 7 s (200 k-points) on 4 vCPUs (AMD EPYC).", "Our DFT code, r²SCAN single point with band energies, 3 runs (8 atoms): from 7 s (75 k-points, bands at 4 k-points) to 10 s (36 k-points, bands at 49 k-points) on 4 vCPUs (AMD EPYC), summing to 25 s.", "Our DFT code, HSE06 single point with band energies (8 atoms, 75 k-points, bands at 5 k-points): 89 s on 16 vCPUs (AMD EPYC).", "Our DFT code, r²SCAN DFPT Γ-point phonons, permittivity and Born charges with their ground state (8 atoms, 5×5×5 k-mesh, 9×9×9 k-mesh for the density and further k-points of its own for the field's response): 80 s on 16 vCPUs (AMD EPYC).", "pydefect, finite-size charge corrections, 6 runs: 2 to 3 s each on 4 vCPUs (Intel Xeon), summing to 13 s.", "Its runs, timed or not, include those on the perfect crystal, and the semilocal search for the defect's structures."]}}